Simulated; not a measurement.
{"formula": "Hf2AgN", "space_group": "Cmcm", "property": "electric field gradients and quadrupole couplings", "method": {"name": "r²SCAN", "program": "dft", "known_error": "In our tests on 74 crystals, 83 quadrupole couplings of various elements lay typically 10% from the measured ones, and within 25% four times in five, though small ones can be far off."}, "notes": ["The gradients are for atoms at rest. Vzz is the tensor's principal value of largest size. A coupling is the size of eQVzz/h, for the isotope's tabulated quadrupole moment Q (Stone, IAEA, INDC(NDS)-0833, 2021). A site's number counts its element's sites in the structure's order.", "Spin–orbit coupling is left out, which can move the gradients at and beside Hf. In our tests it moved some heavy elements' by next to nothing, and Bi's in Bi₂Se₃ by over half."], "caution": "Some of these results are doubtful; see the notes after them.", "structure": {"cell": {"a": 3.208, "b": 17.282, "c": 4.516}, "sites": [["Hf", "4c", 0, 0.111, 0.25], ["Hf", "4c", 0, 0.289, 0.25], ["Ag", "4c", 0, 0.456, 0.25], ["N", "4c", 0, 0.6987, 0.25]], "relaxed_in": "r²SCAN", "starting_structure": "a calculated one from the Alexandria database"}, "values": {"sites": {"Hf1": {"Vzz_1e21_V_per_m2": -16.9, "asymmetry": 0.83, "isotope": "177Hf", "quadrupole_coupling_size_MHz": 1381, "highest_NQR_line_MHz": 274}, "Hf2": {"Vzz_1e21_V_per_m2": 1.03, "asymmetry": 0.88, "isotope": "177Hf", "quadrupole_coupling_size_MHz": 84.1, "highest_NQR_line_MHz": 16.5}, "Ag": {"Vzz_1e21_V_per_m2": 11.2, "asymmetry": 0.08}, "N": {"Vzz_1e21_V_per_m2": -0.37, "asymmetry": 0.08, "Vzz_axis": "along b", "isotope": "14N", "quadrupole_coupling_size_MHz": 0.183, "highest_NQR_line_MHz": 0.141}}}, "ground_state": {"method": "r²SCAN", "program": "dft", "energy_above_hull_meV_per_atom": 28, "magnetic_order": "none"}, "notes_on_the_results": {"notes": ["By Löwdin's projections, N's p orbital along the axis of Vzz holds 1.40 electrons, and the two across it 1.39 each on average. These counts move charge from anions to cations, so they compare only between sites with like neighbours, and to about 0.03 electron. In our tests an imbalance of under 0.2 electron followed the gradient poorly.", "At Hf1, Hf2 and Ag, a coarser mesh of k-points may change the gradient by up to a quarter, or by 0.04 × 10²¹ V/m² where it is small.", "Where the asymmetry is near 1, Vzz's sign and axis say little."]}, "run_times": {"this_property": ["r²SCAN single point with electric field gradients, 2 runs (8 atoms): 17 s (1,440 k-points) and 33 s (3,000 k-points) on 16 vCPUs (AMD EPYC).", "r²SCAN single point (8 atoms, 825 k-points): 45 s on 4 vCPUs (AMD EPYC).", "Together these used 16 vCPU-minutes."]}}